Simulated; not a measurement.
{"formula": "NbCoNi2", "space_group": "Amm2", "property": "magnetic moments under pressure", "method": {"name": "r²SCAN, from cells of slightly less and more volume with the shape and atoms relaxed, at 0 K", "program": "dft", "known_error": "In our tests of r²SCAN on three strongly magnetic metals, the net moment's fall with pressure was within 12% of the measured one in two of them, but three times too small in YFe₂, and in 29 crystals whose d ln m/d ln V was 1 or more, another meta-GGA found no magnetic order in half, and typically differed by a factor of two in the rest."}, "notes": ["The remaining notes are on the crystal's structure and ground state.", "r²SCAN puts the magnetic metals Cr, Fe and Co too low in energy beside many of their compounds, so one that has been made can seem unstable, most of all where that element is among its competing phases.", "r²SCAN can give a metal moments that are too large, or that the real one lacks, and can choose the wrong order."], "structure": {"cell": {"a": 4.168, "b": 5.183, "c": 8.86}, "sites": [["Nb", "2a", 0, 0, 0], ["Nb", "2b", 0.5, 0, 0.3275], ["Co", "4d", 0, 0.2381, 0.7441], ["Ni", "2a", 0, 0, 0.5024], ["Ni", "2b", 0.5, 0, 0.8235], ["Ni", "4e", 0.5, 0.2392, 0.5835]], "relaxed_in": "r²SCAN", "starting_structure": "a guess, made by putting other elements into another crystal's structure, and relaxing or resizing it with learned potentials"}, "values": {"log_moment_slope_with_log_volume": 8.24, "hydrostatic_bulk_modulus_GPa": 208}, "ground_state": {"method": "r²SCAN", "program": "dft", "energy_above_hull_meV_per_atom": 13, "magnetic_order": "antiferromagnetic"}, "notes_on_the_results": {"notes": ["With 2% less and more volume (steps of 0.02 in ln V), and the shape and atoms relaxed, in the same magnetic order, the pressure changes by +4.33 and −4.00 GPa, which is a bulk modulus of 208 GPa. Each 1% of volume changes a by 0.35%, b by 0.29% and c by 0.36%.", "The integral of the spin density's size, which is 0.34 μB per atom, changes by −18.32% when squeezed and by +14.65% when stretched, so d ln m/d ln V is 8.24."]}, "run_times": {"this_property": ["r²SCAN relaxation in a fixed cell, 8 runs (8 atoms, 1,000 k-points, spin-polarised): from 79 s (3 steps) to 2.3 min (4 steps) on 16 vCPUs (Intel Xeon), summing to 13 min."]}}